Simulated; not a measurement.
{"formula": "HoTc2", "space_group": "P6_3/mmc", "property": "Bader charges", "method": {"name": "r²SCAN, with Bader's analysis of the density", "program": "our DFT code", "known_error": "In our tests on ten compounds of lanthanides with 4f in the core, our DFT code's charge on the lanthanide was 0.03 to 0.08 e higher than VASP's, and no other element's differed by more."}, "notes": ["A Bader charge is not an oxidation state: in a salt it's usually smaller, and in an alloy it also counts how the atoms share the space.", "Our own script averages the atoms' charges, and gives any maximum of the density on a bond between two like atoms of a non-metal or metalloid to those atoms.", "Electrons between the atoms, as in an electride, count as an atom's unless the density has a maximum there.", "The remaining notes are on the crystal's structure and ground state.", "Ho is calculated as trivalent, with its 4f electrons held in the core, so their moment and levels are left out. Its PAW file is pslibrary's, regenerated with an added f projector that was set by agreement with VASP."], "values": {"mean_charges_e": {"Ho": 1.43, "Tc": -0.72}, "mean_basin_volumes_Å3": {"Ho": 15.2, "Tc": 19.5}}, "structure": {"cell": {"a": 5.324, "c": 8.825}, "sites": [["Ho", "4f", "1/3", "2/3", 0.063], ["Tc", "2a", 0, 0, 0], ["Tc", "6h", 0.8286, 0.6572, 0.25]], "relaxed_in": "r²SCAN", "starting_structure": "a calculated one from the Materials Project"}, "ground_state": {"method": "r²SCAN", "program": "our DFT code", "energy_above_hull_meV_per_atom": 0, "magnetic_order_without_4f_moments": "none"}, "run_times": {"this_property": ["Our DFT code, r²SCAN single point with Bader charges (12 atoms, 600 k-points): 39 s on 4 vCPUs (AMD EPYC)."]}}